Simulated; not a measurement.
{"formula": "GdCuZn2", "space_group": "Cmcm", "property": "Mössbauer parameters", "of": {"nucleus": "155Gd"}, "method": {"name": "r²SCAN", "program": "dft", "known_error": "In our tests its isomer shifts missed 17 measured ones by 0.02 mm/s on average, of a range of 0.7."}, "notes": ["The parameters are for atoms at rest. Velocities are for the γ ray of 86.5 keV. The coupling is eQVzz, for the ground level's tabulated quadrupole moment Q of +1270 mb (Stone, IAEA, INDC(NDS)-0833, 2021).", "The isomer shift is against a source in SmPd₃, from the density at the nucleus by a straight line that is fitted to the measured shifts of 17 sites. Thirteen of those sites are in closely related silicides, and none is in an oxide. In our tests on three metals, Vzz was 0.4 to 1.6 times the measured one.", "Spin–orbit coupling is left out, which can move the gradients at and beside Gd. In our tests it moved some heavy elements' by next to nothing, and Bi's in Bi₂Se₃ by over half.", "The gradients are those of the magnetic state, whose order, uneven filling of the orbitals or slight distortion can give a site a gradient or an asymmetry that the structure's symmetry forbids.", "Where the asymmetry is near 1, the signs and Vzz's axis say little.", "The remaining notes are on the crystal's structure and ground state.", "r²SCAN can choose the wrong magnetic order in a metal."], "values": {"sites": {"Gd": {"isomer_shift_mm_per_s": 0.34, "quadrupole_coupling_mm_per_s": 2.79, "Vzz_1e21_V_per_m2": 6.35, "asymmetry": 0.87, "Vzz_axis": "along c"}}}, "structure": {"cell": {"a": 4.235, "b": 9.615, "c": 6.869}, "sites": [["Gd", "4c", 0, 0.0734, 0.25], ["Cu", "4c", 0, 0.7835, 0.25], ["Zn", "8f", 0, 0.3612, 0.0598]], "relaxed_in": "r²SCAN", "starting_structure": "a calculated one from the Alexandria database"}, "ground_state": {"method": "r²SCAN", "program": "dft", "energy_above_hull_meV_per_atom": 15, "magnetic_order": "ferromagnetic"}, "notes_on_the_results": {"notes": ["No hyperfine field is given, since in our tests at Eu and Gd its contact part was 3 to 8 times the whole measured field."]}, "run_times": {"this_property": ["r²SCAN single point with electric field gradients, 2 runs (8 atoms, spin-polarised): 63 s (1,350 k-points) and 2.1 min (2,880 k-points) on 16 vCPUs (Intel Xeon)."]}}